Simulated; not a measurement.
{"formula": "K2Co3S4", "space_group": "Fmmm", "property": "Bader charges", "method": {"name": "r²SCAN, with Bader's analysis of the density", "program": "our DFT code", "known_error": "In our tests on over 100 crystals, our DFT code's and VASP's mean charges of an element differed by 0.01 e in the median, and by about 0.3 e at most, in perchlorates, where our DFT code's match a calculation with all the electrons."}, "notes": ["A Bader charge is not an oxidation state: in a salt it's usually smaller, and in an alloy it also counts how the atoms share the space.", "Our own script averages the atoms' charges, and gives any maximum of the density on a bond between two like atoms of a non-metal or metalloid to those atoms.", "The remaining notes are on the crystal's structure and ground state.", "r²SCAN can choose the wrong magnetic order, or give one to a crystal that really has none."], "caution": "The crystal's structure or ground state is in some doubt; see the notes after the results.", "values": {"mean_charges_e": {"K": 0.82, "Co": 0.54, "S": -0.82}, "mean_basin_volumes_Å3": {"K": 20.8, "Co": 13.4, "S": 25.7}}, "structure": {"cell": {"a": 5.678, "b": 9.705, "c": 13.4}, "sites": [["K", "8i", 0, 0, 0.3411], ["Co", "4a", 0, 0, 0], ["Co", "8e", 0.25, 0.25, 0], ["S", "16m", 0, 0.1668, 0.11]], "relaxed_in": "r²SCAN", "starting_structure": "a calculated one from the Alexandria database"}, "ground_state": {"method": "r²SCAN", "program": "our DFT code", "energy_above_hull_meV_per_atom": 28, "magnetic_order": "ferromagnetic", "kind_of_order_is_decided_in_this_method": false}, "notes_on_the_results": {"notes": ["The remaining notes are on the crystal's structure and ground state.", "The crystal lies 28 meV per atom above another structure of this formula, one built by analogy with a form of K₂Mn₃S₄, in space group P2/c.", "The magnetic order is undecided, since the lowest states are too close to rank with confidence.", "The gap depends on the order: in r²SCAN and on the same k-points, another state, with opposed spins and no net moment, has a gap that is 0.14 eV wider.", "Without a U, the gap in r²SCAN of a compound with moments on an open d shell can be several times too narrow."]}, "run_times": {"this_property": ["Our DFT code, r²SCAN single point with Bader charges (9 atoms, 240 k-points, spin-polarised): 67 s on 4 vCPUs (Intel Xeon)."]}}